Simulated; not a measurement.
{"formula": "C2H6N2S", "space_group": "P-1", "property": "refractive index and optical absorption", "method": {"name": "r²SCAN+rVV10 by independent particles, moved to HSE06's gap, without excitons, local fields, phonons or spin–orbit coupling", "program": "dft", "known_error": "In our tests on three crystals of molecules or rare-gas atoms the refractive index was 6 to 9% too high, partly because their relaxed cells are denser than the measured ones."}, "notes": ["Local fields, which are strong in a molecule or a molecular ion, would lower the index most along its bonds, and can halve the birefringence.", "The onsets rest on HSE06's gap, which is too narrow in such crystals, and leave out excitons, which lower a real edge and so take back much of that error, or reverse it. In our two tests, that gap lay 0.3 and 0.4 eV above the measured edge of absorption.", "Coordinates of k are in the reciprocal axes of the conventional cell.", "The remaining notes are on the crystal's structure and ground state.", "In a crystal of molecules, the gap in r²SCAN+rVV10 was typically 35 to 45% narrower than by G₀W₀ in our tests."], "values": {"refractive_index_at_long_wavelengths": 1.76, "electronic_permittivity": 3.1, "refractive_index_at_589_nm": 1.8, "refractive_index_at_589_nm_by_polarisation": {"at 29° from b": 1.71, "at 33° from a": 1.78, "at 18° from c": 1.89}, "birefringence_at_long_wavelengths": 0.163, "birefringence_at_589_nm": 0.18, "abbe_number": 29, "onset_of_direct_absorption_at_1_per_μm_eV": 5.09, "onset_above_band_gap_eV": 0.13, "onset_of_direct_absorption_at_10_per_μm_eV": 5.26, "direct_absorption_at_589_nm_per_μm": 0, "efficiency_of_an_ideal_solar_cell_0.5_μm_thick_by_direct_absorption_percent": 0.0}, "structure": {"cell": {"a": 7.581, "b": 7.692, "c": 7.71, "alpha": 77.58, "beta": 74.37, "gamma": 82.14}, "sites": [["C", "2i", 0.1954, 0.2165, 0.0385], ["C", "2i", 0.1936, 0.5558, 0.6097], ["C", "2i", 0.2666, 0.1078, 0.748], ["C", "2i", 0.2872, 0.5835, 0.2723], ["H", "2i", 0.0105, 0.164, 0.896], ["H", "2i", 0.0727, 0.2235, 0.15], ["H", "2i", 0.0807, 0.4705, 0.6734], ["H", "2i", 0.1841, 0.6595, 0.6893], ["H", "2i", 0.111, 0.7593, 0.4059], ["H", "2i", 0.2489, 0.3485, 0.9909], ["H", "2i", 0.2977, 0.1216, 0.0921], ["H", "2i", 0.3238, 0.4758, 0.6104], ["H", "2i", 0.339, 0.324, 0.3988], ["H", "2i", 0.4603, 0.3839, 0.1715], ["H", "2i", 0.4947, 0.1473, 0.8297], ["H", "2i", 0.4603, 0.9343, 0.373], ["N", "2i", 0.1464, 0.1553, 0.8942], ["N", "2i", 0.1908, 0.6424, 0.4236], ["N", "2i", 0.3785, 0.4219, 0.2877], ["N", "2i", 0.4457, 0.1098, 0.7336], ["S", "2i", 0.1904, 0.0508, 0.5789], ["S", "2i", 0.298, 0.7183, 0.0617]], "relaxed_in": "r²SCAN+rVV10", "starting_structure": "a measured one from the Crystallography Open Database"}, "ground_state": {"method": "r²SCAN+rVV10", "program": "dft", "energy_above_hull_meV_per_atom": 81, "magnetic_order": "none"}, "notes_on_the_results": {"notes": ["Every transition is moved up by 0.89 eV, which makes the least direct gap 5.00 eV, as in HSE06. The band gap in HSE06 is 4.95 eV, and without phonons nothing is absorbed between the two.", "The transition across r²SCAN+rVV10's least direct gap, at a point near k = (−0.35, 0.23, 0.13), is weak: its Kane energy 2|p|²/m is 0.02 eV, as a mean over polarisations. The first transition at that point whose mean Kane energy is 1 eV or more lies 0.59 eV higher.", "Some polarisation reaches 1 per μm at 5.07 eV, and at 5.20 eV all of them do, a spread of 0.12 eV. The first polarisation lies at 28° from c and the last at 12° from a, 86° apart.", "Up to 12 eV, the mean ε₂, smoothed by 0.1 eV, has peaks of 4.0 at 5.6 eV, 3.3 at 6.7 eV, 2.6 at 9.4 eV and 3.5 at 10.8 eV."]}, "run_times": {"this_property": ["HSE06 single point with band energies (44 atoms, 12 k-points, bands at 8 k-points): 20 s on 16 vCPUs (AMD EPYC).", "r²SCAN+rVV10 single point with independent-particle optics (44 atoms, 48 k-points, 164 bands, k·p interpolation between the k-points): 34 s on 16 vCPUs (AMD EPYC).", "r²SCAN+rVV10 single point with independent-particle optics (44 atoms, 48 k-points, 1 k-point for the optics, 66 empty bands): 15 s on 16 vCPUs (AMD EPYC).", "Together these used 18 vCPU-minutes."]}}